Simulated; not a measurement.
{"formula": "Hf2ZrCoCu2Al3", "space_group": "Amm2", "property": "Bader charges", "method": {"name": "r²SCAN, with Bader's analysis of the density", "program": "our DFT code", "known_error": "In our tests on over 100 crystals, our DFT code's and VASP's mean charges of an element differed by 0.01 e in the median, and by about 0.3 e at most, in perchlorates, where our DFT code's match a calculation with all the electrons."}, "notes": ["A Bader charge is not an oxidation state: in a salt it's usually smaller, and in an alloy it also counts how the atoms share the space.", "Our own script averages the atoms' charges, and gives any maximum of the density on a bond between two like atoms of a non-metal or metalloid to those atoms.", "Electrons between the atoms, as in an electride, count as an atom's unless the density has a maximum there.", "The values leave out spin–orbit coupling.", "The remaining notes are on the crystal's structure and ground state.", "r²SCAN puts the magnetic metals Cr, Fe and Co too low in energy beside many of their compounds, so one that has been made can seem unstable, most of all where that element is among its competing phases."], "structure": {"cell": {"a": 4.012, "b": 11.172, "c": 6.398}, "sites": [["Hf", "4d", 0, 0.2032, 0], ["Zr", "2a", 0, 0, 0.3894], ["Co", "2a", 0, 0, 0.8017], ["Cu", "4e", 0.5, 0.1685, 0.2963], ["Al", "2b", 0.5, 0, 0.0391], ["Al", "4e", 0.5, 0.1205, 0.6764]], "relaxed_in": "r²SCAN", "starting_structure": "a calculated one from the Open Quantum Materials Database"}, "values": {"mean_charges_e": {"Hf": 1.47, "Zr": 1.47, "Co": -3.29, "Cu": -2.28, "Al": 1.15}, "mean_basin_volumes_Å3": {"Hf": 14.9, "Zr": 14.7, "Co": 25.0, "Cu": 22.1, "Al": 9.9}}, "ground_state": {"method": "r²SCAN", "program": "our DFT code", "energy_above_hull_meV_per_atom": 2, "magnetic_order": "none"}, "run_times": {"this_property": ["Our DFT code, r²SCAN single point with Bader charges (9 atoms, 648 k-points): 66 s on 4 vCPUs (AMD EPYC)."]}}